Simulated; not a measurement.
{"molecule": "RuF(CO)4", "what": "The cross section and rate for the ionisation of tetracarbonylfluororuthenium by electrons, with its polarisability, in the gas", "formula": "C4FO4Ru", "ligands": {"CO": "carbonyl"}, "about": "Each species is calculated as one molecule in vacuum, in its lowest form found. Molecules are chosen to fill series, and some have never been made.", "series": ["The ions of Ru(CO)4X, in the gas", "The ions of RuFₙ(CO)4, in the gas", "The ions of RuF(CO)ₙ, in the gas"], "method": {"structure": "The lowest form found of the neutral, a doublet, from starts that the learned potential OrbMol-v2 proposed. It was relaxed in ωB97X-D3(BJ), in PySCF.", "cross_section": "The binary-encounter-Bethe (BEB) model of Kim and Rudd (Phys. Rev. A 50, 3954), a formula with no fitted constant, on the binding and kinetic energies of Hartree–Fock orbitals from PySCF 2.15.1. Those are in def2-TZVP. The level with the largest share (95%) of the orbital that ωB97X-D3(BJ)'s ion lacks is moved to ωB97M-V's vertical ionisation energy, as is any that lies above that, and the others keep Hartree–Fock's energies, which are often too deep. The rates depend strongly on those levels, so they're rougher than the peak. It's the total over all the ions that a collision gives, but leaves out excitation followed by autoionisation. Orbitals of like energies are listed together. Atoms beyond Ne have that basis uncontracted, and SBKJC core potentials, after Huo and Kim (Chem. Phys. Lett. 319, 576). Ionisation from those cores is left out.", "on_G₀W₀'s_levels": "The same sum, on ωB97X-D3(BJ)'s orbitals in that basis, with their binding energies from PySCF's G₀W₀ (density-fitted, by analytic continuation), and with no level moved. Each estimates a band of the photoelectron spectrum, without spin–orbit coupling, though beyond about 20 eV a real band often breaks up into satellites. Levels that DFT puts deeper than 40 eV only keep DFT's energies, and are marked so. A level's make-up is Löwdin's, in the free atoms' orbitals. Each spin has levels of its own, which only roughly stand for the ion's multiplets.", "dipole_and_polarisability": "ωB97M-V without its VV10 term, in PySCF, with all electrons in x2c-TZVPPall and diffuse functions. The polarisability is the electronic part alone, from the dipole in small static fields."}, "checks_against_measurements": ["On 1 measured peak cross section of a transition metal's compound, BEB on Hartree–Fock's levels is off by 0.30 Å² (2.0%), but that is too few to judge. BEB on G₀W₀'s levels is off by 9.7%.", "The rates, and the cross sections away from the peak, aren't checked.", "On 23 measured first photoelectron bands of transition metals' compounds (mostly closed shells), G₀W₀ is off by a mean of 0.25 eV (2.6%) and at most 0.7 eV, which passes the limit of 5% that was set beforehand. Their deeper levels aren't checked.", "On 16 measured polarisabilities (of hydrides, halides, three metallocenes and OsO4), ωB97M-V is off by a mean of 0.31 Å³ (3.6%), which passes the limit of 6% that was set beforehand, as do its trends. It had no case like this one, so this counts as unchecked."], "vertical_ionisation_energy_eV": {"ωB97M-V": 7.88, "PBE0-D3(BJ)": 8.06, "r²SCAN-D4": 8.11, "B2GP-PLYP-D3(BJ)": 8.08}, "Hartree–Fock_orbitals_[binding_eV,kinetic_eV,electrons]": [[9.1, 55.6, 1, "moved to the ionisation energy"], [11.3, 68.7, 1], [11.7, 71.3, 2], [12.0, 62.0, 1], [12.1, 72.7, 1], [12.3, 63.3, 1], [14.4, 77.2, 2], [14.8, 74.6, 3], [15.1, 74.4, 1], [17.4, 52.6, 2], [18.1, 53.7, 10], [18.7, 51.6, 9], [19.0, 51.2, 1], [19.7, 50.6, 2], [22.7, 70.4, 6], [23.2, 64.2, 2], [38.8, 105.3, 2], [42.0, 78.1, 8], [60.8, 59.7, 3], [62.3, 59.7, 3], [89.0, 37.2, 2], [310.5, 436.2, 8], [563.0, 794.4, 8], [711.8, 1013.4, 2]], "BEB_cross_section_Å²": {"8 eV": 0.00899, "10 eV": 0.171, "12 eV": 0.363, "15 eV": 1.07, "20 eV": 2.93, "30 eV": 7.68, "50 eV": 12.6, "70 eV": 14.5, "100 eV": 15.1, "200 eV": 13.3, "500 eV": 8.52, "1000 eV": 5.35}, "its_peak": {"eV": 101, "Å²": 15.1}, "BEB_rate_coefficient_for_Maxwellian_electrons_m³_per_s": {"kT = 2 eV": {"value": 2.5e-16, "with_the_methods'_highest_and_lowest_ionisation_energies": [2.2e-16, 2.5e-16]}, "kT = 3 eV": {"value": 1.8e-15, "with_the_methods'_highest_and_lowest_ionisation_energies": [1.7e-15, 1.8e-15]}, "kT = 5 eV": {"value": 1.2e-14, "with_the_methods'_highest_and_lowest_ionisation_energies": [1.2e-14, 1.2e-14]}, "kT = 10 eV": {"value": 7.6e-14, "with_the_methods'_highest_and_lowest_ionisation_energies": [7.5e-14, 7.6e-14]}}, "on_G₀W₀'s_levels": {"G₀W₀_levels_[binding_eV,kinetic_eV,electrons,make-up]": [[7.9, 59.8, 1, "41% Ru 4d"], [9.7, 71.4, 1, "49% Ru 4d, 30% F 2p"], [10.0, 74.6, 2, "48% Ru 4d, 35% F 2p"], [10.2, 78.5, 1, "44% F 2p, 44% Ru 4d"], [10.4, 62.1, 1, "75% Ru 4d"], [10.6, 61.8, 1, "73% Ru 4d"], [12.2, 74.8, 1, "76% F 2p"], [12.6, 73.7, 4, "64% F 2p, 22% Ru 4d"], [12.8, 73.9, 1, "65% F 2p, 26% Ru 4d"], [15.2, 53.3, 2, "36% C 2s, 27% C 2p"], [16.3, 55.5, 4, "53% O 2p, 25% C 2p"], [16.5, 55.3, 6, "59% O 2p, 27% C 2p"], [16.9, 52.7, 10, "57% O 2p, 31% C 2p"], [17.2, 55.9, 2, "36% O 2p, 20% C 2p"], [19.7, 69.6, 6, "50% O 2p, 21% C 2s"], [20.0, 61.3, 2, "35% O 2p, 28% C 2s"], [32.8, 106.5, 2, "94% F 2s"], [35.7, 79.3, 8, "57% O 2s"], [54.7, 60.1, 6, "98% Ru 4p", "DFT's"], [78.2, 37.5, 2, "94% Ru 4s", "DFT's"], [283.9, 435.4, 8, "99% C 1s", "DFT's"], [526.1, 793.7, 8, "100% O 1s", "DFT's"], [670.9, 1012.9, 2, "100% F 1s", "DFT's"]], "BEB_cross_section_Å²": {"8 eV": 0.00926, "10 eV": 0.175, "12 eV": 0.731, "15 eV": 1.92, "20 eV": 4.87, "30 eV": 10.6, "50 eV": 16.0, "70 eV": 17.9, "100 eV": 18.4, "200 eV": 15.9, "500 eV": 9.97, "1000 eV": 6.22}, "its_peak": {"eV": 94, "Å²": 18.4}, "BEB_rate_coefficient_for_Maxwellian_electrons_m³_per_s": {"kT = 2 eV": 4e-16, "kT = 3 eV": 2.9e-15, "kT = 5 eV": 1.9e-14, "kT = 10 eV": 1.1e-13}, "agreement": "Its first level, at 7.87 eV, is within 1% of ωB97M-V's vertical ionisation energy. Its peak is 22% above that on Hartree–Fock's levels, and its rate at kT = 3 eV is 65% above theirs."}, "in_ωB97M-V": {"dipole_moment_D": 2.99, "mean_polarisability_Å³": 14.3}, "atoms_in_ωB97X-D3(BJ)_Å": "Ru 0.000 0.000 0.000; F 1.825 0.587 -0.511; C -0.882 0.400 -1.693; O -1.440 0.615 -2.655; C -1.576 -0.644 0.826; O -2.519 -1.033 1.331; C -0.219 1.788 0.823; O -0.331 2.829 1.246; C 0.590 -1.835 -0.454; O 0.942 -2.863 -0.761", "run_times": ["ωB97X-D3(BJ) relaxations of a neutral species, with its vibrations, and its single points in four functionals and with spin–orbit coupling, and its ions at that structure, its Hartree–Fock orbitals and its dipole in small fields, in PySCF (10 atoms): 3,304 s on 8 vCPUs (AMD EPYC).", "ωB97X-D3(BJ) single points of a neutral and its cation, with the neutral's Hartree–Fock orbitals and G0W0 levels, in PySCF (10 atoms): 400 s on 8 vCPUs (AMD EPYC)."]}